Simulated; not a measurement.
{"formula": "Y2MnCrO6", "space_group": "P2_1/c", "property": "electric field gradients and quadrupole couplings", "method": {"name": "r²SCAN+U (U = 1.7 eV on Mn and 1 eV on Cr)", "program": "dft", "known_error": "In our tests on 74 crystals, none a known magnet or with a U, 83 quadrupole couplings lay typically 10% from the measured ones, but small ones can be far off, and in four salts with nearly degenerate d orbitals Fe's Mössbauer splittings were mostly 1.6 to 3 times too large."}, "notes": ["The gradients are for atoms at rest. Vzz is the tensor's principal value of largest size. A coupling is the size of eQVzz/h, for the isotope's tabulated quadrupole moment Q (Stone, IAEA, INDC(NDS)-0833, 2021). A site's number counts its element's sites in the structure's order.", "The gradients are those of the magnetic state, whose order, uneven filling of the orbitals or slight distortion can give a site a gradient or an asymmetry that the structure's symmetry forbids. Where it makes a site's atoms differ, the largest is given. An NQR line leaves out the hyperfine field of that order, which would split it.", "The remaining notes are on the crystal's structure and ground state.", "In our tests on oxides, the gap in r²SCAN with a U missed measured ones by 0.5 eV on average, and was about as often too wide as too narrow.", "r²SCAN+U can choose the wrong magnetic order, or give one to a crystal that really has none."], "caution": "Some of these results are doubtful; see the notes after them.", "values": {"sites": {"Y": {"Vzz_1e21_V_per_m2": -7.71, "asymmetry": 0.21}, "Mn": {"Vzz_1e21_V_per_m2": -5.24, "asymmetry": 0.99, "isotope": "55Mn", "quadrupole_coupling_size_MHz": 41.8, "highest_NQR_line_MHz": 11.1}, "Cr": {"Vzz_1e21_V_per_m2": -4.25, "asymmetry": 0.36, "isotope": "53Cr", "quadrupole_coupling_size_MHz": 15.4, "highest_NQR_line_MHz": 7.87}, "O1": {"Vzz_1e21_V_per_m2": 5.82, "asymmetry": 0.33, "isotope": "17O", "quadrupole_coupling_size_MHz": 3.6, "highest_NQR_line_MHz": 1.06}, "O2": {"Vzz_1e21_V_per_m2": 3.68, "asymmetry": 0.78, "isotope": "17O", "quadrupole_coupling_size_MHz": 2.28, "highest_NQR_line_MHz": 0.625}, "O3": {"Vzz_1e21_V_per_m2": 5.53, "asymmetry": 0.36, "isotope": "17O", "quadrupole_coupling_size_MHz": 3.42, "highest_NQR_line_MHz": 1.0}}}, "structure": {"cell": {"a": 5.291, "b": 5.679, "c": 9.047, "beta": 125.21}, "sites": [["Y", "4e", 0.2696, 0.074, 0.7506], ["Mn", "2a", 0, 0, 0], ["Cr", "2d", 0.5, 0, 0.5], ["O", "4e", 0.1359, 0.0372, 0.2445], ["O", "4e", 0.2535, 0.6838, 0.0568], ["O", "4e", 0.3649, 0.1953, 0.0524]], "relaxed_in": "r²SCAN+U (U = 1.7 eV on Mn and 1 eV on Cr)", "starting_structure": "a calculated one from the Materials Project"}, "ground_state": {"method": "r²SCAN+U", "program": "dft", "energy_above_hull_meV_per_atom": 26, "magnetic_order": "antiferromagnetic"}, "notes_on_the_results": {"notes": ["By Löwdin's projections, Mn's d orbitals hold 5.05 electrons, and dxy + dx²−y² − (dxz + dyz)/2 − dz² is −0.35, with z along the axis of Vzz. These counts move charge from anions to cations, so they compare only between sites with like neighbours, and to about 0.03 electron. A positive imbalance makes Vzz more positive, but uneven p orbitals, which aren't counted, often outweigh it.", "Where the asymmetry is near 1, Vzz's sign and axis say little.", "The remaining notes are on the crystal's structure and ground state.", "Another structure of this formula, one from the Materials Project in space group P2_1/c too but with its atoms arranged differently, lies 16 meV per atom below the crystal.", "The electrons with a U may settle in several states, and this is the lowest that a search found in this cell."]}, "run_times": {"this_property": ["r²SCAN+U single point with electric field gradients (40 atoms, 96 k-points, spin-polarised): 39 s on 16 vCPUs (AMD EPYC).", "r²SCAN+U single point (40 atoms, 96 k-points, spin-polarised): 47 s on 16 vCPUs (AMD EPYC).", "Together these used 23 vCPU-minutes."]}}